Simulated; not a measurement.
{"formula": "Tl3TiSb3S8", "space_group": "R-3m", "property": "effective masses", "method": {"name": "r²SCAN+rVV10 without spin–orbit coupling or phonons, as the bare bands' conductivity masses, averaged over each edge's carriers at 300 K", "program": "The DFT code and BoltzTraP2 26.3.1", "known_error": "Without spin–orbit coupling, masses in compounds of Tl, Pb, Bi, Po or At can be far off, and in our tests on two lead chalcogenides were about four times the measured ones or more."}, "notes": ["A carrier's mass is the harmonic mean over directions.", "The distance to the next band is the least at one k-point, among the states within 0.1 eV of the edge.", "Spin–orbit coupling on its heavy atoms can change the masses markedly.", "Coordinates of k are in the reciprocal axes of the conventional cell.", "The remaining notes are on the crystal's structure and ground state.", "With spin–orbit coupling a gap in r²SCAN+rVV10 is usually too narrow, so it needn't be nearer the real one than the gap without."], "caution": "The crystal's structure or ground state is in some doubt; see the notes after the results.", "values": {"electron_mass_mₑ": 0.2, "electron_masses_by_direction_mₑ": {"in the ab plane": 0.22, "along c": 0.19}, "electron_density_of_states_mass_mₑ": 0.19, "effective_density_of_conduction_states_at_300_K_per_cm3": 2.1e+18, "conduction_bottom_at": "Γ", "distance_to_the_next_conduction_band_eV": 0.72, "hole_mass_mₑ": 0.39, "hole_masses_by_direction_mₑ": {"in the ab plane": 0.33, "along c": 0.62}, "hole_density_of_states_mass_mₑ": 0.92, "effective_density_of_valence_states_at_300_K_per_cm3": 2.2e+19, "valence_top_at": "zone-boundary point k = (0, 0.5, 1)", "distance_to_the_next_valence_band_eV": 0.02}, "structure": {"cell": {"a": 7.738, "c": 22.273}, "sites": [["Tl", "9d", 0.5, 0, 0.5], ["Ti", "3a", 0, 0, 0], ["Sb", "9e", 0.5, 0, 0], ["S", "6c", 0, 0, 0.2634], ["S", "18h", 0.1532, 0.8468, 0.063]], "relaxed_in": "r²SCAN+rVV10", "starting_structure": "a calculated one from the Alexandria database"}, "ground_state": {"method": "r²SCAN+rVV10", "program": "dft", "energy_above_hull_meV_per_atom": 40, "magnetic_order": "none"}, "notes_on_the_results": {"notes": ["The remaining notes are on the crystal's structure and ground state.", "In r²SCAN+rVV10, a gap as narrow as this crystal's is often half the real one, or less."]}, "run_times": {"this_property": ["r²SCAN+rVV10 single point with band energies, 6 runs (15 atoms, 4×4×4 k-mesh): from 6 s (bands at 24 k-points) to 29 s (bands at 255 k-points) on 16 vCPUs (Intel Xeon), summing to 2.0 min.", "BoltzTraP2, band interpolation and Boltzmann transport (15 atoms, 3 bands, 564 irreducible k-points): 20 s on 4 vCPUs (AMD EPYC).", "Together these used 33 vCPU-minutes."]}}